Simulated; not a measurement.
{"formula": "InRh4S8", "space_group": "F-43m", "property": "orbital make-up of the electronic states", "method": {"name": "r²SCAN, with Löwdin's projections of the states", "program": "our DFT code", "known_error": "In our tests on 61 crystals, our DFT code and VASP agreed within 0.05 eV on a centre and 1 point on a share nine times in ten, but another choice of orbitals often changes a share by 10 to 60% of itself, and typically moves a centre by 0.1 eV, or by 0.3 for an early metal's d and 0.7 for a metal's p."}, "notes": ["Our DFT code projects the states on free atoms' orbitals, made orthogonal by Löwdin's method, and our own script averages over energy, so counts and shares are approximate.", "A shell's centre is the mean energy of the middle 80% of its filled states, over all its element's atoms, and its marks are the means around their 10% and 90% points. Its count includes its share of the bonds, so a formally empty shell has one too.", "Energies are from the Fermi level, and states are counted down to −12 eV, or −17 for In 5s, In 5p and S 3p. A shell may have gaps between its marks, so its centre is a mean and needn't be a level. Weight in a distant band can pull a mark far out, and the centre too.", "Densities of states are of both spins, and are converged to about 5%, except beside narrow peaks and in dips. Those at the Fermi level are averaged over about 0.1 eV, so beside a steep edge they take in its tail.", "The rest of the states lies in shells that aren't named, such as most elements' outer s, or in no orbital, as between the atoms. Most metals' empty p shells aren't projected on, so their neighbours' counts and shares take in part of that weight.", "These states are calculated without spin–orbit coupling, which would split In 5p."], "structure": {"cell": {"a": 10.101}, "sites": [["In", "4a", 0, 0, 0], ["Rh", "16e", 0.3792, 0.3792, 0.3792], ["S", "16e", 0.1411, 0.1411, 0.1411], ["S", "16e", 0.6104, 0.6104, 0.6104]], "relaxed_in": "r²SCAN", "starting_structure": "a calculated one from the Alexandria database"}, "values": {"filled_shells": {"In 5s": {"electrons_per_atom": 1.0, "centre_eV": -6.55, "lower_mark_eV": -13.6, "upper_mark_eV": -1.8}, "In 5p": {"electrons_per_atom": 1.5, "centre_eV": null, "lower_mark_eV": null, "upper_mark_eV": -1.1}, "Rh 4d": {"electrons_per_atom": 7.8, "centre_eV": -2.49, "lower_mark_eV": -5.0, "upper_mark_eV": -0.5}, "S 3p": {"electrons_per_atom": 4.4, "centre_eV": -3.31, "lower_mark_eV": -5.5, "upper_mark_eV": -0.6}}, "states_at_the_fermi_level_per_eV_per_atom": 0.7, "mean_states_per_eV_per_atom_in_ranges_from_the_fermi_level": {"−1.5 to 0 eV": 1.16, "−0.3 to 0 eV": 0.86, "0 to 0.3 eV": 0.26, "0 to 1.5 eV": 0.071}, "shares_at_the_fermi_level_percent": {"S 3p": 52, "Rh 4d": 45, "the rest": 2}, "states_at_the_fermi_level_per_eV_per_atom_of_its_element": {"In 5s": 0.003, "In 5p": 0.009, "Rh 4d": 1.03, "S 3p": 0.6}}, "ground_state": {"method": "r²SCAN", "program": "our DFT code", "energy_above_hull_meV_per_atom": 46, "magnetic_order": "none"}, "notes_on_the_results": {"notes": ["Part of In 5p lies far down, among the s bands, which pull its lower mark down to −13.5 eV, and can pull its centre too, which comes out at −6.28 eV, so neither is given as a value.", "Within 1.5 eV of the Fermi level the density of states, per eV and atom and averaged over about 0.1 eV, is highest (1.99) at −1.20 eV. It stays above half of that from −1.43 to −0.98 eV. Unaveraged, it is under 0.002, as in a gap or a very light band, from about +0.13 to +1.03 eV.", "The remaining notes are on the crystal's structure and ground state.", "The ground state's Fermi level lies less than 0.1 eV below a gap of about 0.9 eV, with 1 hole between them for every 13 atoms."]}, "run_times": {"this_property": ["Our DFT code, r²SCAN single point with density of states (13 atoms, 6×6×6 k-mesh, 11×11×11 k-mesh for the density of states): 18 s on 16 vCPUs (AMD EPYC)."]}}